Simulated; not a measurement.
{"formula": "BN", "space_group": "F-43m", "property": "the elastic constants, and the bulk, shear and Young's moduli", "method": {"name": "small strains, starting from the crystal as relaxed in LDA", "program": "our DFT code", "run_in": "LDA", "as_run": ["Our DFT code strained the relaxed crystal, in LDA."], "in_general": "The cell is strained slightly along each independent direction, its atoms are relaxed, and the elastic constants are read from the stresses, in the ground state's own method and magnetic order. The moduli are Hill's means for a dense polycrystal at 0 K. They say how a perfect crystal gives at first, and nothing of when it yields or breaks. Our DFT code, VASP or ABINIT gives the forces and stresses, and our own scripts fit the constants to them. Outside our DFT code they also relax the atoms, and they correct VASP's stress for its cutoff."}, "notes": ["Our DFT code strained the relaxed crystal, in LDA."], "structure": {"cell": {"a": 3.581}, "sites": [["B", "4a", 0, 0, 0], ["N", "4c", 0.25, 0.25, 0.25]], "relaxed_in": "LDA", "starting_structure": "a measured one from the Crystallography Open Database"}, "values": {"bulk_modulus_in_GPa": 403, "shear_modulus_in_GPa": 404, "Young's_modulus_in_GPa": 908}, "notes_on_the_results": {"notes": ["Elastic constants in GPa (atoms relaxed under strains of about 1%): C₁₁ = 824, C₁₂ = 192, C₄₄ = 476.", "A polycrystal, by Hill's mean: bulk modulus 403 GPa, shear modulus 404 GPa, Young's modulus 908 GPa, Poisson's ratio 0.12."]}, "run_times": {"this_calculation": ["Our DFT code, LDA relaxation in a fixed cell for the elastic constants, 2 runs (2 atoms, 12×12×12 k-mesh, 3 steps): 6 to 7 s each on 4 vCPUs (Intel Xeon)."]}}